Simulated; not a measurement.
{"formula": "Ba2OTe", "space_group": "Cmcm", "property": "effective masses", "method": {"name": "r²SCAN+rVV10 without spin–orbit coupling or phonons, as the bare bands' conductivity masses, averaged over each edge's carriers at 300 K", "program": "The DFT code and BoltzTraP2 26.3.1", "known_error": "In our tests against HSE06 with spin–orbit coupling, r²SCAN's mean masses were 8% off for the electrons of 12 semiconductors and 13% off for the holes of nine, which were mostly too light."}, "notes": ["A carrier's mass is the harmonic mean over directions.", "The distance to the next band is the least at one k-point, among the states within 0.1 eV of the edge.", "Spin–orbit coupling on its heavy atoms can change the masses markedly.", "The remaining notes are on the crystal's structure and ground state.", "The gap in r²SCAN+rVV10 is typically 20 to 30% too narrow, by our tests."], "caution": "The crystal's structure or ground state is in some doubt; see the notes after the results.", "structure": {"cell": {"a": 4.503, "b": 15.529, "c": 7.578}, "sites": [["Ba", "4a", 0, 0, 0], ["Ba", "4c", 0, 0.3102, 0.25], ["O", "4c", 0, 0.8896, 0.25], ["Te", "4c", 0, 0.6281, 0.25]], "relaxed_in": "r²SCAN+rVV10", "starting_structure": "a calculated one from the Open Quantum Materials Database"}, "values": {"electron_mass_mₑ": 0.54, "electron_masses_by_direction_mₑ": {"along c": 0.34, "along a": 0.56, "along b": 1.2}, "electron_density_of_states_mass_mₑ": 0.57, "effective_density_of_conduction_states_at_300_K_per_cm3": 1.1e+19, "conduction_bottom_at": "Γ", "distance_to_the_next_conduction_band_eV": 0.3, "hole_mass_mₑ": 0.59, "hole_masses_by_direction_mₑ": {"along a": 0.23, "along c": 1.8, "along b": 12}, "hole_density_of_states_mass_mₑ": 1.3, "effective_density_of_valence_states_at_300_K_per_cm3": 3.8e+19, "valence_top_at": "Γ", "distance_to_the_next_valence_band_eV": 0.37}, "ground_state": {"method": "r²SCAN+rVV10", "program": "dft", "energy_above_hull_meV_per_atom": 92, "magnetic_order": "none"}, "notes_on_the_results": {"notes": ["The remaining notes are on the crystal's structure and ground state.", "The crystal's relaxation began in space group Cmc2_1 with 8 atoms in the primitive cell, and ended within 0.03 Å of the higher symmetry of space group Cmcm.", "The crystal lies 92 meV per atom above another structure of this formula, a measured one (COD 1562112) in space group P4/nmm."]}, "run_times": {"this_property": ["r²SCAN+rVV10 single point with band energies (8 atoms, 45 k-points, bands at 45 k-points): 11 s on 4 vCPUs (AMD EPYC).", "r²SCAN+rVV10 single point with band energies, 5 runs (8 atoms, 45 k-points): from 7 s (bands at 248 k-points) to 15 s (bands at 320 k-points) on 16 vCPUs (AMD EPYC), summing to 59 s.", "BoltzTraP2, band interpolation and Boltzmann transport (8 atoms, 4 bands, 625 irreducible k-points): 17 s on 4 vCPUs (AMD EPYC).", "Together these used 18 vCPU-minutes."]}}